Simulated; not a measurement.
{"material": "amorphous Al₇₀Si₂₂Sr₈ oxide", "family": "silicate glasses and oxynitrides", "design": {"base": "Al", "second": "Sr", "second_percent": 8, "third": "Si", "third_percent": 22, "fourth": null, "fourth_percent": 0, "nitrogen": 0}, "nominal_atomic_percent": {"Al": 27.24, "O": 61.09, "Si": 8.56, "Sr": 3.11}, "method": "One cell of this glass, which learned potentials quenched from the melt and DFT then relaxed. One cell's values scatter about the glass's. Springs kept the hot anions from pairing. So fast a quench leaves more disorder than a real glass has, and the composition may really crystallise or unmix. VASP then calculated the cells in r²SCAN+rVV10 at one k-point, without spin. A cell counts as relaxed if no force is over 0.15 eV/Å. A learned potential proposes how the ions follow a strain or a field, and directions in which it slides are pinned. That can leave one cell's modulus a fifth too high. The moduli are Voigt's averages, an upper bound. Neighbours are counted within 1.32 times the cation's usual distance to its three nearest anions, and their means are over the cations. The mean bond length averages each kind of bond's median. The formation energy is from the elements' crystals and molecules, whose runs had their own cutoff and k-meshes, with no correction. The electrons' responses are plain r²SCAN's. The spectrum is of independent electrons on a finer mesh, with the empty bands raised by HSE06's shift. Tauc's line is fitted where α is 30,000 to 200,000 per cm, and no gap is given where it ends well below the cells' lowest transitions. The index is at 633 nm, from ε∞ in a finite field, with that spectrum's dispersion.", "check_against_measurements": {"summary": "Against measurements on dense films and bulk glasses of oxides and oxynitrides, this method's mean error, and its root-mean-square error in a change, were: density 1% low and 5% (45 cases); Young's modulus 18% low and 21% (29 cases); index 1% high and 3% (34 cases); dielectric constant κ 3% low and 37% (76 cases); Tauc gap 13% low and 23% (31 cases, and 1 with no value). Over amorphous materials of all sorts, they were 1% high and 2% for 50 bond lengths, and 1% high and 13% for 53 coordination numbers. No formation energy or thermal conductivity was compared.", "properties": {"density": {"bar": "met", "least_change_taken_as_resolved": "12%"}, "Young's modulus": {"bar": "missed, with an error in a change of 21% (23% among films), against a bar of 11% and 64% for predicting no change", "least_change_taken_as_resolved": "26%"}, "refractive index": {"bar": "missed, with an error in a change of 4.1% among films, against a bar of 3.5% and 19% for predicting no change", "least_change_taken_as_resolved": "7%"}, "dielectric constant κ": {"bar": "missed, with an error in a change of 37% (45% among films), against a bar of 15% and 90% for predicting no change", "least_change_taken_as_resolved": "45%"}, "Tauc gap": {"bar": "missed, with an error in a change of 23%, against a bar of 9% and 39% for predicting no change", "least_change_taken_as_resolved": "26%"}, "mean bond length": {"bar": "missed, with an error in a change of 2.7% among films, against a bar of 2% and 22% for predicting no change", "least_change_taken_as_resolved": "4%"}, "mean coordination number": {"bar": "missed, with an error in a change of 13% (15% among films), against a bar of 10% and 69% for predicting no change", "least_change_taken_as_resolved": "17%"}}}, "atoms_in_the_cell": {"Al": 28, "O": 63, "Si": 9, "Sr": 3}, "density_g_per_cm3": 3.128, "youngs_modulus_gpa": 129.106, "mean_coordination": 4.575, "mean_bond_length_angstrom": 1.866, "formation_energy_ev_per_atom": -3.152, "static_dielectric_constant": 7.539, "refractive_index": 1.643, "tauc_gap_ev": 5.801, "bulk_modulus_gpa": 89.239, "shear_modulus_gpa": 51.279, "electronic_dielectric_constant": 2.661, "hse06_gap_between_levels_at_gamma_ev": 5.144, "failures": [], "structure_from_the_learned_potential": {"cubic_cell_side_angstrom": 10.671, "positions_angstrom": {"Al": [[2.185, 8.011, 4.682], [4.215, 6.233, 3.503], [9.574, 10.415, 10.272], [5.817, 6.075, 1.107], [6.278, 8.244, 7.18], [9.152, 0.119, 2.333], [0.792, 6.736, 9.954], [0.196, 10.282, 5.28], [5.437, 5.327, 6.298], [1.262, 6.306, 2.343], [6.214, 5.08, 8.786], [3.628, 1.245, 10.395], [2.398, 4.986, 5.013], [1.245, 2.018, 3.318], [0.038, 0.952, 7.726], [1.144, 9.634, 2.284], [0.504, 6.099, 6.795], [1.647, 8.791, 7.577], [4.241, 8.994, 8.873], [6.835, 4.855, 4.014], [1.7, 9.869, 10.112], [3.986, 0.475, 2.557], [9.347, 8.895, 7.644], [0.801, 3.856, 8.869], [5.278, 9.045, 3.889], [10.272, 3.606, 6.026], [8.848, 2.356, 4.102], [8.465, 6.738, 5.8]], "O": [[1.183, 4.4, 6.101], [1.78, 6.602, 5.595], [2.449, 9.03, 1.078], [6.193, 3.767, 5.39], [10.618, 2.85, 7.654], [3.478, 10.323, 9.737], [8.738, 8.99, 2.175], [4.484, 2.283, 9.297], [2.585, 5.468, 3.252], [5.874, 6.51, 7.591], [7.002, 3.426, 7.92], [8.004, 7.955, 6.994], [4.706, 9.495, 2.069], [5.621, 5.216, 2.767], [1.561, 8.196, 9.4], [4.149, 5.391, 5.13], [0.625, 5.583, 8.547], [5.484, 5.017, 10.432], [1.087, 1.065, 6.06], [8.384, 0.437, 0.706], [8.181, 0.947, 3.513], [7.93, 5.372, 9.229], [5.901, 9.321, 8.46], [8.249, 3.911, 3.376], [3.913, 7.915, 4.175], [9.829, 6.836, 10.582], [0.06, 7.813, 7.273], [2.244, 0.367, 2.905], [2.945, 2.67, 7.098], [9.588, 5.408, 6.154], [9.746, 10.379, 6.668], [10.596, 10.314, 3.535], [3.367, 8.44, 7.513], [2.582, 2.534, 4.504], [6.877, 6.076, 5.288], [3.733, 0.535, 6.097], [9.74, 1.058, 9.177], [4.625, 8.107, 10.385], [5.725, 9.349, 5.743], [2.522, 3.904, 9.259], [0.125, 3.332, 10.425], [10.483, 1.593, 1.894], [1.831, 1.302, 10.614], [6.304, 1.307, 6.295], [1.541, 9.247, 5.687], [10.545, 2.716, 4.374], [1.684, 6.12, 0.676], [10.582, 5.308, 2.803], [7.228, 6.94, 0.568], [8.895, 9.163, 9.291], [0.272, 9.924, 0.646], [5.078, 0.229, 3.998], [1.734, 3.029, 1.919], [1.319, 7.96, 3.093], [8.619, 4.74, 0.941], [4.3, 6.912, 1.77], [4.331, 1.556, 1.28], [9.06, 7.898, 4.621], [8.534, 2.73, 5.843], [6.61, 8.152, 3.363], [8.146, 6.289, 2.937], [4.718, 4.439, 7.758], [1.156, 10.367, 8.388]], "Si": [[3.914, 8.392, 1.114], [8.205, 7.955, 3.261], [2.592, 1.687, 5.896], [8.453, 6.072, 10.565], [6.999, 2.784, 6.453], [9.079, 5.053, 2.464], [3.712, 3.31, 8.343], [0.814, 2.289, 0.789], [5.255, 0.267, 5.66]], "Sr": [[6.896, 9.285, 0.08], [3.39, 4.31, 0.877], [8.316, 2.715, 10.002]]}}, "structure_relaxed_by_dft": {"cubic_cell_side_angstrom": 10.656, "positions_angstrom": {"Al": [[2.177, 8.009, 4.681], [4.22, 6.231, 3.5], [9.551, 10.402, 10.252], [5.821, 6.072, 1.11], [6.273, 8.231, 7.17], [9.131, 0.124, 2.325], [0.811, 6.723, 9.939], [0.183, 10.271, 5.272], [5.431, 5.318, 6.292], [1.267, 6.3, 2.334], [6.215, 5.08, 8.775], [3.622, 1.237, 10.371], [2.4, 4.988, 5.007], [1.248, 2.01, 3.315], [0.026, 0.953, 7.714], [1.137, 9.623, 2.279], [0.509, 6.086, 6.784], [1.642, 8.777, 7.563], [4.231, 8.968, 8.851], [6.828, 4.838, 4.007], [1.695, 9.858, 10.099], [3.987, 0.483, 2.56], [9.328, 8.877, 7.635], [0.802, 3.847, 8.862], [5.266, 9.037, 3.884], [10.265, 3.594, 6.015], [8.835, 2.344, 4.09], [8.456, 6.723, 5.793]], "O": [[1.192, 4.39, 6.088], [1.773, 6.598, 5.585], [2.438, 9.027, 1.074], [6.181, 3.749, 5.38], [10.615, 2.842, 7.642], [3.471, 10.301, 9.713], [8.725, 8.981, 2.166], [4.497, 2.26, 9.273], [2.586, 5.468, 3.25], [5.868, 6.505, 7.582], [6.993, 3.434, 7.914], [7.991, 7.944, 6.976], [4.693, 9.485, 2.071], [5.619, 5.212, 2.762], [1.57, 8.186, 9.383], [4.148, 5.389, 5.123], [0.643, 5.574, 8.533], [5.502, 5.001, 10.425], [1.078, 1.065, 6.051], [8.363, 0.442, 0.7], [8.138, 0.951, 3.49], [7.93, 5.397, 9.2], [5.891, 9.313, 8.445], [8.245, 3.903, 3.372], [3.897, 7.913, 4.166], [9.841, 6.829, 10.58], [0.056, 7.802, 7.264], [2.239, 0.364, 2.903], [2.948, 2.669, 7.087], [9.58, 5.394, 6.143], [9.72, 10.362, 6.659], [10.572, 10.308, 3.53], [3.361, 8.418, 7.485], [2.595, 2.512, 4.49], [6.874, 6.055, 5.283], [3.723, 0.52, 6.103], [9.709, 1.066, 9.162], [4.608, 8.088, 10.363], [5.721, 9.326, 5.735], [2.523, 3.872, 9.269], [0.108, 3.328, 10.409], [10.456, 1.59, 1.891], [1.824, 1.292, 10.599], [6.301, 1.299, 6.303], [1.526, 9.241, 5.681], [10.533, 2.704, 4.364], [1.708, 6.114, 0.671], [10.574, 5.302, 2.793], [7.225, 6.947, 0.567], [8.871, 9.145, 9.28], [0.263, 9.916, 0.643], [5.066, 0.234, 4.004], [1.727, 3.023, 1.916], [1.313, 7.952, 3.088], [8.602, 4.741, 0.931], [4.303, 6.907, 1.772], [4.328, 1.556, 1.271], [9.053, 7.884, 4.611], [8.528, 2.724, 5.835], [6.593, 8.131, 3.361], [8.134, 6.28, 2.928], [4.713, 4.442, 7.754], [1.146, 10.355, 8.377]], "Si": [[3.9, 8.379, 1.111], [8.191, 7.943, 3.253], [2.589, 1.678, 5.892], [8.453, 6.082, 10.544], [6.994, 2.78, 6.449], [9.068, 5.045, 2.456], [3.718, 3.301, 8.336], [0.802, 2.286, 0.785], [5.248, 0.259, 5.668]], "Sr": [[6.863, 9.295, 0.094], [3.406, 4.294, 0.9], [8.278, 2.714, 10.014]]}}, "run_times": ["melt and quench on the learned potential PET-MAD-S 1.6 (with VASP's single points, to correct its pressure), 6 runs (102 to 103 atoms): 4,556 to 8,077 s each on 4 vCPUs (AMD EPYC).", "r²SCAN+rVV10 relaxation in VASP, 6 runs (102 to 103 atoms): 168 to 432 s each on 16 vCPUs (AMD EPYC, Intel Xeon).", "r²SCAN response to a field in VASP, 4 runs (102 to 103 atoms): 568 to 1,043 s each on 16 vCPUs (AMD EPYC, Intel Xeon).", "r²SCAN+rVV10 force constants in VASP, 4 runs (102 to 103 atoms): 429 to 568 s each on 16 vCPUs (AMD EPYC, Intel Xeon).", "r²SCAN+rVV10 elastic constants in VASP, 5 runs (102 to 103 atoms): 813 to 1,144 s each on 16 vCPUs (AMD EPYC, Intel Xeon).", "HSE06 levels in VASP, 4 runs (102 to 103 atoms): 90 to 200 s each on 16 vCPUs (AMD EPYC, Intel Xeon).", "r²SCAN optical spectrum in VASP, 4 runs (102 to 103 atoms): 273 to 689 s each on 16 vCPUs (AMD EPYC, Intel Xeon).", "r²SCAN+rVV10 elastic constants in VASP, with no result: 760 s on 16 vCPUs (Intel Xeon)."]}